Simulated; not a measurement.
{"formula": "CdS0.375Te0.625", "space_group": "P6_3mc", "property": "random alloy", "of": {"alloy": "CdS1-xTex", "x": 0.625}, "method": {"name": "r²SCAN+rVV10 on a special quasirandom cell of 80 atoms, at 0 K and without the entropy of mixing; the gap is HSE06's without spin–orbit coupling, self-consistent on one k-point, plus what a dense mesh adds in the end members, and with degenerate band edges averaged", "program": "The DFT code, and icet 4.0 for the arrangement", "known_error": "In our tests on 14 alloys of tetrahedral semiconductors, the gap (with spin–orbit coupling, where that was calculated) was on average 0.2 eV narrower than the measured one (mostly at low temperature); outside the nitrides the bowing was on average 0.1 eV off, and usually too small; and six alloys' interaction parameters lay on average 0.03 eV from those fitted to phase diagrams, usually above."}, "notes": ["The distances are means over each shared site's 4 nearest atoms.", "The formation energy is relative to hcp Cd, trigonal Te and orthorhombic S₈.", "Our list of phases has no other structure of this formula, so none was compared."], "structure": {"cell": {"a": 4.421, "c": 7.245}, "sites": [["Cd", "2b", "1/3", "2/3", 0], [{"S": 0.375, "Te": 0.625}, "2b", "1/3", "2/3", 0.3747]], "relaxed_in": "r²SCAN+rVV10", "starting_structure": "one between the relaxed CdS and CdTe, both begun in the structure of CdS, which is a measured one from the Crystallography Open Database"}, "values": {"band_gap_eV": 1.51, "band_gap_with_spin_orbit_eV": 1.3, "gap_type": "direct", "valence_top_at": "Γ", "conduction_bottom_at": "Γ", "bowing_at_this_x_eV": 1.44, "bowing_with_spin_orbit_eV": 1.61, "end_members_gaps_in_this_structure_eV": {"CdS": 2.23, "CdTe": 1.61}, "mixing_energy_meV_per_atom": 26.1, "interaction_parameter_eV_per_shared_site": 0.223, "formation_energy_eV_per_atom": -0.59, "density_g_per_cm3": 5.53, "volume_Å3_per_atom": 30.66, "volume_above_vegards_law_percent": -0.5, "mean_nearest_neighbour_distances_Å": {"Cd–S": 2.57, "Cd–Te": 2.81}}, "ground_state": {"method": "r²SCAN+rVV10", "program": "dft", "energy_above_hull_meV_per_atom": 28}, "notes_on_the_results": {"notes": ["The gap with spin–orbit coupling is HSE06's, less the 0.21 eV that the coupling takes from r²SCAN+rVV10's gap in this cell.", "The structure is the supercell's average, in CdS's symmetry, and the atoms lie up to 0.40 Å from its sites. A learned potential took the relaxation's first steps, and DFT finished it."]}, "run_times": {"this_property": ["r²SCAN+rVV10 single point, 6 runs (4 atoms): from 6 s (486 k-points) to 28 s (160 k-points) on 4 vCPUs, summing to 85 s.", "r²SCAN+rVV10 relaxation, 2 runs (4 atoms): 16 s (144 k-points, 4 steps) and 30 s (75 k-points, 7 steps) on 4 vCPUs.", "r²SCAN+rVV10 relaxation (80 atoms, 2×2×2 k-mesh, 4 steps): 17 min on 16 vCPUs (AMD EPYC).", "r²SCAN+rVV10 single point with band energies, 6 runs (4 atoms): from 5 s (75 k-points, bands at 3 k-points) to 15 s (20 k-points, bands at 1 k-point) on 4 vCPUs, summing to 57 s.", "r²SCAN+rVV10 single point with band energies (80 atoms, 1 k-point, bands at 1 k-point): 1.7 min on 16 vCPUs (AMD EPYC).", "The learned potential PET-MAD, first guess at the structure, which DFT may not use (4 atoms): 12 s on 4 vCPUs (AMD EPYC).", "The learned potential PET-MAD, relaxations of the shaken end members, with the choice of their supercell (80 atoms): 43 s on 4 vCPUs (AMD EPYC).", "HSE06 single point with band energies, 4 runs (4 atoms, bands at 1 k-point): from 11 s to 29 s (both of those: 20 k-points) on 16 vCPUs (AMD EPYC), summing to 68 s.", "icet and the learned potential PET-MAD, search for a special quasirandom structure, and its relaxation to start DFT from (80 atoms): 46 s on 4 vCPUs (AMD EPYC).", "r²SCAN+rVV10+SOC single point with band energies, 2 runs (4 atoms, 20 k-points, bands at 1 k-point): 28 to 46 s each on 4 vCPUs (Intel Xeon).", "r²SCAN+rVV10+SOC single point with band energies (80 atoms, 1 k-point, bands at 1 k-point): 21 min on 32 vCPUs (AMD EPYC).", "HSE06 single point with unfolded bands (80 atoms, 1 k-point, bands at 1 k-point): 21 min on 32 vCPUs (Intel Xeon).", "Together these used 28 vCPU-hours.", "Its runs, timed or not, include those on its pure end members."]}}